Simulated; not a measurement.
{"formula": "Mg2RuIrP2", "space_group": "Ibam", "property": "plasma frequency and Fermi velocity", "method": {"name": "r²SCAN", "program": "The DFT code and BoltzTraP2 26.3.1", "known_error": "In our tests on 28 metals, its plasma frequencies missed the measured ones by 13% in the median and were mostly too high, most of all in the magnets Fe and FeSn, at 1.7 and 2.6 times the measured."}, "notes": ["BoltzTraP2 interpolated the bands from 3424 irreducible k-points. The sums over the Fermi surface are at 300 K, without spin–orbit coupling. The plasma frequency is Drude's, unscreened. All electrons are taken to have one mean free path λ, which isn't calculated. Correlations that make electrons heavier are left out."], "structure": {"cell": {"a": 5.654, "b": 11.795, "c": 5.648}, "sites": [["Mg", "8j", 0.2458, 0.3343, 0], ["Ru", "4a", 0, 0, 0.25], ["Ir", "4b", 0.5, 0, 0.25], ["P", "8j", 0.2386, 0.1142, 0]], "relaxed_in": "r²SCAN", "starting_structure": "a calculated one from the Alexandria database"}, "values": {"plasma_frequency_eV": 3.09, "rms_fermi_velocity_1e5_m_per_s": 4.09, "resistivity_times_mean_free_path_1e-16_ohm_m2": 22.3, "lowest_plasma_frequency_eV": 2.57, "highest_plasma_frequency_eV": 3.37, "resistivity_times_mean_free_path_along_best_axis_1e-16_ohm_m2": 19.4, "resistivity_times_mean_free_path_along_worst_axis_1e-16_ohm_m2": 30.8}, "ground_state": {"method": "r²SCAN", "program": "dft", "energy_above_hull_meV_per_atom": 111, "magnetic_order": "none"}, "notes_on_the_results": {"notes": ["The plasma frequency is 3.37 eV along a, 3.25 along c and 2.57 along b, with a root mean square of 3.09. On their own k-mesh, these sums have 0.34 states per eV and atom at the Fermi level.", "The resistivity times λ is 19.4 × 10⁻¹⁶ Ω m² along a, 19.9 along c and 30.8 along b, with a harmonic mean of 22.3."]}, "run_times": {"this_property": ["r²SCAN single point with band energies, 10 runs (12 atoms, 245 k-points): from 6 s (bands at 77 k-points) to 1.7 min (bands at 1,712 k-points) on 16 vCPUs, summing to 4.3 min.", "BoltzTraP2, band interpolation and Boltzmann transport, 4 runs (12 atoms, 5 bands): from 3 s (77 irreducible k-points) to 10 s (1,268 irreducible k-points) on 4 vCPUs (AMD EPYC), summing to 20 s.", "BoltzTraP2, band interpolation and Boltzmann transport (12 atoms, 5 bands, 3,424 irreducible k-points): 41 s on 32 vCPUs (Intel Xeon).", "Together these used 92 vCPU-minutes."]}}